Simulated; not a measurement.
{"formula": "CdS", "space_group": "R3m", "property": "lattice thermal conductivity", "of": {"temperature_K": 300}, "method": {"name": "the phonons' Boltzmann equation with three-phonon, four-phonon and isotope scattering, and wave-like tunnelling between branches, on forces from r²SCAN+rVV10", "program": "The DFT code, phono3py 4.13 and FourPhonon 1.3, with our own scripts for the force constants", "known_error": "In our test of r²SCAN near 300 K on 44 crystals that are bonded in three dimensions, it lay typically 13% above single crystals' measured values and 50% above polycrystals', and one in ten was off by a factor of 2."}, "notes": ["The conductivity is a mean over directions, for the perfect lattice as it is at 0 K, whether or not that survives to this temperature.", "The force constants were fitted to the forces in 142 randomly displaced supercells, with Born charges found by perturbation theory with r²SCAN.", "The strongest bonds set the cubic forces' share, which says little of a loosely held atom.", "The carriers' medians are weighted by the heat that each mode carries, and that of the free path needn't be the product of the other two. These medians follow whichever modes still carry the heat, so more scattering can raise them.", "Branches are counted from the lowest at each wavevector.", "The phonons' mesh has 867 wavevectors, and a listed mode's share of the heat is that of all its equivalent wavevectors together. The modes nearest Γ also stand for the longer waves that the mesh misses, so their shares, and those of the lowest frequencies, depend on the mesh. The four-phonon rates are sampled at random, so the lifetime and share of a mode that is scattered mostly that way can be far off.", "Tunnelling between branches is in the conductivity, and is left out of the shares of the heat and of the medians.", "An element's sites are numbered in the order in which the structure lists them.", "Wavevectors q are in the reciprocal axes of the conventional cell.", "The remaining notes are on the crystal's structure and ground state.", "The gap in r²SCAN+rVV10 is typically 20 to 30% too narrow, by our tests."], "values": {"conductivity_W_per_m_K": 9.7, "conductivity_by_axis_W_per_m_K": {"a": 9.8, "b": 9.8, "c": 9.4}, "isotopically_pure_conductivity_W_per_m_K": 10, "conductivity_in_100_nm_grains_W_per_m_K": 4.8, "conductivity_by_axis_within_one_100_nm_grain_W_per_m_K": {"a": 5.0, "b": 5.0, "c": 4.5}, "frequency_below_which_heat_is_carried_in_100_nm_grains_cm-1": {"50%": 50, "90%": 112}, "percent_of_heat_by_the_lowest_three_branches_in_100_nm_grains": 30, "lattice_thermal_diffusivity_mm2_per_s": 6.3, "isochoric_heat_capacity_MJ_per_m3_K": 1.53, "heat_carriers": {"median_free_path_nm": 100, "median_speed_km_per_s": 1.7, "median_lifetime_ps": 51, "percent_of_heat_capacity_that_carries_half_the_heat": 1.6}, "frequency_below_which_heat_is_carried_cm-1": {"50%": 36, "90%": 72}, "percent_of_heat_by_frequency_cm-1": {"0 to 20": 13, "20 to 40": 42, "40 to 60": 27, "60 to 80": 10, "80 to 100": 2, "100 to 120": 2, "over 120": 4}, "percent_of_heat_by_branch": {"1": 13, "2": 16, "3": 16, "4": 8, "5": 12, "6": 3, "7 to 30": 32}, "modes_that_carry_the_most_heat": [{"branch": 3, "at": "q = (1/17, 0, 0)", "equivalent_wavevectors": 6, "frequency_cm-1": 23, "speed_km_per_s": 4.2, "lifetime_ps": 280, "percent_of_heat": 9.4}, {"branch": 5, "at": "q = (1/17, 0, 1)", "equivalent_wavevectors": 6, "frequency_cm-1": 34, "speed_km_per_s": 4.0, "lifetime_ps": 95, "percent_of_heat": 3.1}, {"branch": 5, "at": "q = (0, 0, 1)", "equivalent_wavevectors": 2, "frequency_cm-1": 30, "speed_km_per_s": 4.4, "lifetime_ps": 130, "percent_of_heat": 2.5}, {"branch": 5, "at": "q = (0, 1/17, 1)", "equivalent_wavevectors": 6, "frequency_cm-1": 34, "speed_km_per_s": 3.9, "lifetime_ps": 68, "percent_of_heat": 2.1}, {"branch": 1, "at": "q = (1/17, 0, 0)", "equivalent_wavevectors": 6, "frequency_cm-1": 10, "speed_km_per_s": 1.7, "lifetime_ps": 370, "percent_of_heat": 2.0}, {"branch": 2, "at": "q = (1/17, 0, 0)", "equivalent_wavevectors": 6, "frequency_cm-1": 10, "speed_km_per_s": 1.8, "lifetime_ps": 300, "percent_of_heat": 1.9}, {"branch": 2, "at": "q = (1/17, 0, 1)", "equivalent_wavevectors": 6, "frequency_cm-1": 19, "speed_km_per_s": 2.4, "lifetime_ps": 140, "percent_of_heat": 1.7}, {"branch": 2, "at": "q = (0, 1/17, 1)", "equivalent_wavevectors": 6, "frequency_cm-1": 18, "speed_km_per_s": 2.2, "lifetime_ps": 150, "percent_of_heat": 1.5}], "heat_capacity_weighted_anharmonic_linewidth_percent_of_frequency": 0.89, "cubic_forces_at_classical_thermal_displacements_percent_of_harmonic": 24, "four_phonon_percent_of_heat_carrying_phonons_scattering": 37, "tunnelling_percent_of_conductivity": 2}, "measured": ["Measured on CdS (P63mc): thermal conductivity 0.2 W/(cm K) (300 K).", "Measured on CdS (greenockite, P63mc): thermal conductivity 14 W/(m K) (in the basal plane).", "Measured on CdS (wurtzite, P63mc): thermal conductivity 0.2 W/(cm K) (along c).", "Measured on CdS (greenockite, P63mc): thermal conductivity 16 W/(m K) (along c)."], "structure": {"cell": {"a": 4.142, "c": 50.553}, "sites": [["Cd", "3a", 0, 0, 0], ["Cd", "3a", 0, 0, 0.1333], ["Cd", "3a", 0, 0, 0.2666], ["Cd", "3a", 0, 0, 0.4], ["Cd", "3a", 0, 0, 0.5333], ["S", "3a", 0, 0, 0.0502], ["S", "3a", 0, 0, 0.1835], ["S", "3a", 0, 0, 0.3168], ["S", "3a", 0, 0, 0.4502], ["S", "3a", 0, 0, 0.5835]], "relaxed_in": "r²SCAN+rVV10", "starting_structure": "a calculated one from the Alexandria database"}, "ground_state": {"method": "r²SCAN+rVV10", "program": "dft", "energy_above_hull_meV_per_atom": 0, "magnetic_order": "none"}, "notes_on_the_results": {"notes": ["The conductivity would be 77% higher without four-phonon scattering, and 2% lower in the relaxation-time approximation. The rise without four-phonon scattering is more than those collisions' share suggests, partly since it rests on modes with little other scattering, which are sampled coarsely.", "Our own correction for the longest sound waves, which phono3py's mesh samples poorly, gives 11% of the conductivity.", "The grains' walls are taken to scatter every phonon. The conductivity in grains includes 0.17 W/(m K) of tunnelling, which was calculated again with the walls' scattering added to the modes' widths. The values by axis within one grain include tunnelling.", "By the fitted force constants, the lowest optical mode at Γ is 28 cm⁻¹, moving the atoms mostly perpendicular to c, with 80% of its kinetic energy on Cd (31% on Cd5 and 26% on Cd1) and 20% on S; and the lowest mode of the waves that double the cell, at q = (0, 0, 3/2), is 16 cm⁻¹, moving the atoms mostly perpendicular to c, with 78% of its kinetic energy on Cd (31% on Cd2 and 20% on Cd5) and 22% on S. Under 40 cm⁻¹ the fit can be off by tens of cm⁻¹, and can hide a weak instability. A mode can be low because its atoms are heavy, so these shares needn't show which atom is held most loosely.", "A separate calculation of its harmonic spectrum, by frozen waves, found no imaginary mode at its own wavevectors."]}, "run_times": {"this_property": ["Drawing of randomly displaced supercells: 2 s on 4 vCPUs (AMD EPYC).", "r²SCAN+rVV10 single point, 124 runs: from 5 s (40 atoms, 6 k-points) to 35 s (50 atoms, 24 k-points) on 16 vCPUs (AMD EPYC), summing to 22 min.", "r²SCAN+rVV10 single point, 22 runs: from 16 s (30 atoms, 8 k-points) to 25 s (40 atoms, 4 k-points) on 4 vCPUs (AMD EPYC), summing to 6.9 min.", "r²SCAN DFPT permittivity and Born charges with their ground state (10 atoms, 100 k-points, further k-points of its own for the field's response): 31 s on 16 vCPUs (AMD EPYC).", "phono3py and FourPhonon, phonon Boltzmann transport with three-phonon scattering and randomly sampled four-phonon processes, after a fit of force constants to given forces (10 atoms, 867 three-phonon q-points): 3.3 min on 16 vCPUs (AMD EPYC).", "Together these used 7.3 vCPU-hours."]}}